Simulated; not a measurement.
{"formula": "Ba2NiCuP2", "space_group": "P-6m2", "property": "relaxed structure and formation energy", "method": {"name": "r²SCAN", "program": "dft", "known_error": "On compounds other than oxides and halides in our tests, it missed measured formation enthalpies by 0.06 eV per atom and volumes by 1.6% on average. Its competing phases and elements may have used any of our builds. Put on one zero, their energies agreed within 0.13 meV per atom in nine of ten, but about one magnetic run in fifty ended in another state."}, "notes": ["A learned potential took the relaxation's first steps, and DFT finished it. No distortion of lower symmetry was looked for, except any that an order of spins or orbitals brings, so the crystal may be unstable against one.", "The hull is built from a list of measured and predicted phases of these elements, in the same method. Most of those were relaxed by a learned potential and then loosely by DFT, which in a few left the potential's cell as it was.", "In our tests the cohesive energies of 22 transition metals missed by 0.4 eV per atom on average, and a compound carries its elements' errors in proportion.", "The states at the Fermi level are averaged over about 0.1 eV.", "A label such as P1 counts that element's sites, in the structure's order.", "Our list of phases has no other structure of this formula, so none was compared."], "structure": {"cell": {"a": 4.072, "c": 9.472}, "sites": [["Ba", "2g", 0, 0, 0.2443], ["Ni", "1c", "1/3", "2/3", 0], ["Cu", "1f", "2/3", "1/3", 0.5], ["P", "1d", "1/3", "2/3", 0.5], ["P", "1e", "2/3", "1/3", 0]], "relaxed_in": "r²SCAN", "before_relaxation": {"source": "a calculated one from the Open Quantum Materials Database", "space_group": "P-6m2", "cell": {"a": 4.089, "c": 9.486}, "sites": [["Ba", "2g", 0, 0, 0.2449], ["Ni", "1c", "1/3", "2/3", 0], ["Cu", "1f", "2/3", "1/3", 0.5], ["P", "1d", "1/3", "2/3", 0.5], ["P", "1e", "2/3", "1/3", 0]]}}, "values": {"formation_energy_eV_per_atom": -0.865, "energy_above_hull_meV_per_atom": 86, "cohesive_energy_eV_per_atom": 4.1, "band_gap_eV": 0.0, "states_at_fermi_level_per_eV_per_atom": 0.33, "unenhanced_sommerfeld_coefficient_mJ_per_K2_per_mol_of_atoms": 0.77, "density_g_per_cm3": 5.6, "volume_Å3_per_atom": 22.67, "magnetic_order": "none", "dimensions_of_bonding": 3, "is_polar": false, "nearest_neighbours_Å": {"Cu–P": 2.35, "Ni–P": 2.35, "Ba–Ni": 3.3}, "neighbours": {"Ba": "3 Ni at 3.30 Å, 6 P (3 at 3.30 and 3 at 3.38 Å), 3 Cu at 3.38 Å and 6 Ba at 4.07 Å [BaP₆ octahedron, angles 74 to 105°]", "Ni": "3 P at 2.35 Å and 6 Ba at 3.30 Å [NiP₃ trigonal plane]", "Cu": "3 P at 2.35 Å and 6 Ba at 3.38 Å [CuP₃ trigonal plane]", "P1": "3 Cu at 2.35 Å and 6 Ba at 3.38 Å [PCu₃Ba₆ tricapped trigonal prism]", "P2": "3 Ni at 2.35 Å and 6 Ba at 3.30 Å [PNi₃Ba₆ tricapped trigonal prism]"}, "lowest_mixture_of_other_formulas": [{"formula": "BaCuP", "space_group": "P6_3/mmc", "share_of_atoms": 0.5, "formation_energy_eV_per_atom": -0.886, "structure_is_from": "the Materials Project"}, {"formula": "BaNiP", "space_group": "Cmce", "share_of_atoms": 0.5, "formation_energy_eV_per_atom": -1.016, "structure_is_by_analogy": true}], "energy_above_that_mixture_meV_per_atom": 86}, "notes_on_the_results": {"notes": ["Through its 6 P, Ba shares faces with 2 Ba, edges with 6 Ba, 3 Ni and 3 Cu, and corners with 12 Ba (Ba–P–Ba 138 to 139°), 3 Ni and 3 Cu. Through its 3 P, Ni shares edges with 6 Ba, and corners with 6 Ba and 6 Ni (Ni–P–Ni 120°). Through its 3 P, Cu shares edges with 6 Ba, and corners with 6 Ba and 6 Cu (Cu–P–Cu 120°).", "The formation energy is relative to bcc Ba, ferromagnetic fcc Ni, fcc Cu and black P (measured enthalpies usually start from red P or else from white P, which lies higher).", "Weak moments appear on a coarse mesh of k-points, but not on the finest."]}, "run_times": {"relaxation_and_ground_state": ["The learned potential PET-OMat, first guess at the structure, which DFT may not use (6 atoms): 8 s on 4 vCPUs (Intel Xeon).", "r²SCAN single point, 10 runs: from 8 s (6 atoms, 324 k-points, light settings) to 54 s (6 atoms, 864 k-points, spin-polarised) on 4 vCPUs (Intel Xeon), summing to 4.2 min.", "r²SCAN single point, 2 runs (12 atoms, 200 k-points, spin-polarised, light settings): 21 to 33 s each on 16 vCPUs.", "r²SCAN relaxation, 2 runs (6 atoms, 324 k-points, spin-polarised, 4 steps): 8 to 9 s each on 16 vCPUs.", "r²SCAN single point with band energies (6 atoms, 500 k-points, bands at 138 k-points): 20 s on 4 vCPUs (Intel Xeon).", "Together these used 37 vCPU-minutes."]}}